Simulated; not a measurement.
{"reaction": "Ni(MeCp)2 + HF → Ni(MeCp)F + MeCpH", "what": "Exchange of MeCp in bis(methylcyclopentadienyl)nickel with HF, in the gas", "ligands": {"MeCp": "methylcyclopentadienyl"}, "about": "Each species is calculated as one uncharged molecule in vacuum, in its lowest form found, whatever its form in a real solid, liquid or vapour. Molecules are chosen to fill series, and some have never been made.", "series": ["Exchange of X in NiX2 with HF, in the gas", "Exchange of MeCp in Ni(MeCp)2 with a co-reactant, in the gas"], "method": {"program": "The DFT code, in Gaussian basis sets, with all electrons and scalar relativity (X2C).", "structures": "Shapes, conformers and spins were searched with the learned potential OrbMol-v2. The lowest few of each spin were then relaxed in PBE0-D3(BJ), which also gave the harmonic vibrations. That used x2c-TZVPPall on C and H, and the energies' basis on other atoms.", "energies": "Single points on those structures, each with a search for lower electronic states, in x2c-TZVPPall (quadruple zeta from K on) with added diffuse functions, and with no counterpoise correction. Open shells are unrestricted, and so is a singlet where that lowers it. Each species has the spin that is lowest in ωB97M-V, which is the main method. ωB97M(2) is a double hybrid. Its second-order term can fail badly for a partly filled d shell, above all in the first row.", "CCSD(T)": "On restricted Hartree–Fock orbitals, in x2c-TZVPPall, plus MP2's change on going to x2c-QZVPPall with added diffuse functions. Hf to Hg instead have cc-pwCVTZ-PP and cc-pwCVQZ-PP, with core potentials. The valence is correlated, with any shells just under it, and the rest is frozen. It isn't extrapolated to a complete basis. Where CCSD(T)'s reference wasn't Hartree–Fock's lowest determinant, both runs of MP2 kept that reference, by maximum overlap. ", "thermal_terms": "An ideal gas at 1 bar, of rigid rotors with PBE0-D3(BJ)'s unscaled harmonic vibrations. The entropy of modes under about 100 cm⁻¹ is damped by Grimme's formula. Only one conformer counts, so entropies and free energies of floppy molecules are rough. All the methods share these terms, and the spin–orbit shift.", "charges_and_bond_orders": "Intrinsic charges and spin populations come from the DFT code's own form of intrinsic atomic orbitals, and bond orders are Wiberg–Mayer indices in similar orbitals.", "spin_orbit_coupling": "Only degenerate radicals' first-order lowering is counted, from their PBE0 orbitals, or for a free atom from the DFT code's built-in PBE atom."}, "check_against_measurements": "This reaction counts as unchecked, as the check had too few cases like it. On 30 measured exchange enthalpies (nearly all the mean, per ligand, of replacing all of a centre's halides, methyls or hydrides with HF or water), ωB97M-V is off by a mean of 5 kJ/mol (11%), and passes the marks that were set beforehand.", "check_of_the_search": "Of 139 random reactions that were searched again, with 2.5 times the effort and other random starts, 0 of 263 species and 2 of 32 saddles came out over 4 kJ/mol lower. The largest fall in a barrier was 41 kJ/mol (13%). The reaction enthalpies moved by a mean of 0.1 kJ/mol (0.04%). That leaves out 1 whose repeat hadn't ended.", "doubts": ["Some of these results are doubtful; see the notes after them."], "products_less_reactants": {"enthalpy_at_298_K_kJ_per_mol": {"ωB97M-V": 54.9, "PBE0-D3(BJ)": 57.3, "r²SCAN-D4": 62.1, "ωB97M(2)": 91.6, "CCSD(T)": 82.4}, "agreement": "The 5 values agree on its sign. They span 37 kJ/mol, or 67% of ωB97M-V's.", "its_parts_kJ_per_mol": {"ωB97M-V electronic energy": 53.6, "spin–orbit shift": 0.0, "PBE0-D3(BJ) zero-point energy": 5.4, "heating to 298 K": -4.0}, "PBE0-D3(BJ)_entropy_at_298_K_J_per_mol_K": 43, "ωB97M-V_Gibbs_energy_at_1_bar_kJ_per_mol": {"298 K": 42, "500 K": 33, "700 K": 26}, "D3(BJ)_dispersion's_part_of_PBE0's_value_kJ_per_mol": 15.6}, "barrier": {"path": "One step, in the reactant's spin, in which one molecule of the co-reactant binds to the centre, and passes a hydrogen to the leaving ligand's donor atom. No other mechanism was searched, and one may be faster. Any complex of the two reactants isn't calculated here. Where a Lewis acid meets a base such as NH3 or H2O, the barrier from their complex can be higher by 100 kJ/mol or more.", "search": "It's the lowest found in 24 tries with the learned potential OrbMol-v2, refined in PBE0-D3(BJ). Only the potential's own saddle, which lies close by, was followed downhill to both sides.", "check_against_measurements": "This kind of step is unchecked, as the check had no such case. A check on 9 measured activation energies (of β-hydride elimination from alkyls of B, Al and Ga, and of the decay of SiH4, Si2H6 and GeH4) missed its marks, as only 5 gave a saddle in PBE0. With ωB97M-V added for such saddles, 9 of the same cases give one, and ωB97M-V is off by a mean of 10 kJ/mol (6.3%), and most on Si2H6, whose saddle lies under its products. Its changes between like molecules are 83% off, and too few are clear for a verdict.", "from_the_separate_reactants_to_the_saddle_without_tunnelling": {"enthalpy_at_298_K_kJ_per_mol": {"ωB97M-V": 56.1, "PBE0-D3(BJ)": 50.0, "r²SCAN-D4": 38.3, "ωB97M(2)": 93.9}, "agreement": "The 4 values agree on its sign. They span 56 kJ/mol, or 99% of ωB97M-V's.", "no_value": {"CCSD(T)": "A run failed, or lacked memory."}, "its_parts_kJ_per_mol": {"ωB97M-V electronic energy": 64.5, "spin–orbit shift": 0.0, "PBE0-D3(BJ) zero-point energy": -4.1, "heating to 298 K": -4.3}, "PBE0-D3(BJ)_entropy_at_298_K_J_per_mol_K": -134, "ωB97M-V_Gibbs_energy_at_1_bar_kJ_per_mol": {"298 K": 96, "500 K": 125, "700 K": 154}, "D3(BJ)_dispersion's_part_of_PBE0's_value_kJ_per_mol": -5.8}, "saddle_in_PBE0-D3(BJ)": {"imaginary_wavenumber_cm⁻¹": 771, "breaking": [{"bond": "F–H", "length_Å": 1.261, "order": 0.3}, {"bond": "Ni–C", "length_Å": 3.075, "order": 0.0}], "forming": [{"bond": "C–H", "length_Å": 1.298, "order": 0.46}, {"bond": "Ni–F", "length_Å": 1.961, "order": 0.24}], "moving_hydrogen's_intrinsic_charge_e": 0.35, "centre's_intrinsic_charge_e": 1.22, "atoms_Å": "Ni 0.000 0.000 0.000; C 1.892 0.530 0.919; C 2.129 -0.516 -0.008; C 2.647 -1.875 0.307; C 1.747 -0.036 -1.286; C 1.326 1.316 -1.154; C 1.414 1.664 0.207; H 2.058 0.472 1.984; H 2.295 -2.607 -0.420; H 2.317 -2.202 1.293; H 3.740 -1.884 0.294; H 1.786 -0.603 -2.203; H 0.970 1.951 -1.951; H 1.139 2.614 0.640; C -2.883 -0.972 0.449; C -2.610 -0.630 -0.930; C -2.861 -1.516 -2.094; C -1.985 0.605 -0.943; C -1.944 1.118 0.409; C -2.532 0.186 1.237; H -3.631 -1.697 0.746; H -2.369 -2.483 -1.963; H -2.493 -1.070 -3.018; H -3.930 -1.714 -2.213; H -1.678 1.138 -1.832; H -1.590 2.096 0.702; H -2.637 0.265 2.309; F -0.499 -1.795 0.612; H -1.740 -1.567 0.607"}}, "rates": {"method": "Transition-state theory for this one path, with no tunnelling or recrossing, for a free precursor molecule in 100 Pa of the co-reactant. It's capped where the step or its reverse would outrun the collisions of hard spheres 5 Å across. Where the two bind by over about 90 kJ/mol, most of the precursor can be held as their complex, and reacts more slowly than this. It's the forward rate alone, in the high-pressure limit, so a small molecule at a reactor's pressure can be far slower, and a surface far faster. The rates aren't checked against measurements, and an error of 10 kJ/mol changes one 8-fold at 300 °C. The methods share their entropies, whose error can be tenfold too, and isn't in the spread.", "200 °C": {"log10_of_the_rate_per_s": {"ωB97M-V": -3.4, "PBE0-D3(BJ)": -2.7, "r²SCAN-D4": -1.4, "ωB97M(2)": -7.5}, "spread_across_methods_in_powers_of_ten": 6.1, "in_ωB97M-V": {"set_by": "the saddle", "ΔH_kJ_per_mol": 55, "log10_of_the_prefactor_of_exp(−ΔH/RT)_per_s": 2.7}}, "300 °C": {"log10_of_the_rate_per_s": {"ωB97M-V": -2.3, "PBE0-D3(BJ)": -1.7, "r²SCAN-D4": -0.7, "ωB97M(2)": -5.7}, "spread_across_methods_in_powers_of_ten": 5.1, "in_ωB97M-V": {"set_by": "the saddle", "ΔH_kJ_per_mol": 55, "log10_of_the_prefactor_of_exp(−ΔH/RT)_per_s": 2.8}}, "400 °C": {"log10_of_the_rate_per_s": {"ωB97M-V": -1.5, "PBE0-D3(BJ)": -1.0, "r²SCAN-D4": -0.1, "ωB97M(2)": -4.4}, "spread_across_methods_in_powers_of_ten": 4.3, "in_ωB97M-V": {"set_by": "the saddle", "ΔH_kJ_per_mol": 55, "log10_of_the_prefactor_of_exp(−ΔH/RT)_per_s": 2.8}}}, "species": [{"species": "Ni(MeCp)2", "name": "bis(methylcyclopentadienyl)nickel", "formula": "C12H14Ni", "spin": "triplet", "⟨S²⟩_in_ωB97M-V": 2.011, "spins_tried": ["singlet", "triplet"], "electronic_energies_of_other_low_spins_over_this_one_kJ_per_mol": {"broken-symmetry singlet (a mixture of spins, with ⟨S²⟩ = 1.01 in ωB97M-V)": {"ωB97M-V": 42.9, "PBE0-D3(BJ)": 38.9, "r²SCAN-D4": 33.4, "ωB97M(2)": 23.8}}, "starts_relaxed": {"by the learned potential": 66, "by DFT, until clearly higher": 6}, "in_PBE0-D3(BJ)": {"bonds_to_the_centre": [{"ligand": "MeCp", "count": 2, "binds": "by 5 of its 5 possible donor atoms", "distances_Å": {"Ni–C": [2.175, 2.175, 2.178, 2.178, 2.187]}, "sum_of_those_bonds'_orders": 0.89, "ligand's_intrinsic_charge_e": -0.58}], "angles_degrees": {"MeCp–Ni–MeCp": [178]}, "centre's_charge_e": {"intrinsic": 1.16, "Bader": 0.84}, "centre's_intrinsic_spin_population": 1.31, "dipole_moment_D": 0.48, "highest_filled_level_eV": -5.03, "orbital_gap_eV": 4.2, "zero_point_energy_kJ_per_mol": 584.2, "entropy_at_298_K_J_per_mol_K": 483, "strongest_harmonic_infrared_bands_[cm⁻¹,km/mol]": [[786, 101], [802, 64], [859, 34], [1049, 37], [3043, 74]], "atoms_Å": "Ni 0.000 0.000 0.000; C 1.971 0.168 0.906; C 1.936 -1.010 0.117; C 2.142 -2.405 0.599; C 1.692 -0.609 -1.222; C 1.586 0.804 -1.259; C 1.758 1.285 0.060; H 2.121 0.201 1.974; H 1.597 -3.123 -0.016; H 1.807 -2.523 1.630; H 3.200 -2.680 0.563; H 1.590 -1.275 -2.066; H 1.383 1.403 -2.133; H 1.712 2.318 0.370; C -1.614 -1.309 0.643; C -1.853 -0.925 -0.701; C -1.962 -1.835 -1.876; C -1.996 0.487 -0.713; C -1.853 0.967 0.613; C -1.616 -0.145 1.453; H -1.444 -2.319 0.984; H -1.350 -2.729 -1.744; H -1.641 -1.340 -2.793; H -2.995 -2.164 -2.024; H -2.170 1.090 -1.591; H -1.894 2.000 0.922; H -1.444 -0.113 2.518"}}, {"species": "HF", "name": "hydrogen fluoride", "formula": "HF", "smiles": "F", "spin": "singlet"}, {"species": "Ni(MeCp)F", "name": "fluoro(methylcyclopentadienyl)nickel", "formula": "C6H7FNi", "spin": "triplet", "⟨S²⟩_in_ωB97M-V": 2.008, "spins_tried": ["singlet", "triplet"], "electronic_energies_of_other_low_spins_over_this_one_kJ_per_mol": {"broken-symmetry singlet (a mixture of spins, with ⟨S²⟩ = 1.00 in ωB97M-V)": {"ωB97M-V": 50.8, "PBE0-D3(BJ)": 46.4, "r²SCAN-D4": 39.3, "ωB97M(2)": 35.3}}, "starts_relaxed": {"by the learned potential": 30, "by DFT, until clearly higher": 2}, "in_PBE0-D3(BJ)": {"bonds_to_the_centre": [{"ligand": "MeCp", "count": 1, "binds": "by 5 of its 5 possible donor atoms", "distances_Å": {"Ni–C": [2.128, 2.128, 2.134, 2.134, 2.153]}, "sum_of_those_bonds'_orders": 1.04, "ligand's_intrinsic_charge_e": -0.52}, {"ligand": "F", "count": 1, "distances_Å": {"Ni–F": 1.749}, "bond_order": 0.51, "relaxed_force_constant_N_per_m": 359, "ligand's_intrinsic_charge_e": -0.71}], "angles_degrees": {"F–Ni–MeCp": [175]}, "centre's_charge_e": {"intrinsic": 1.23, "Bader": 1.02}, "centre's_intrinsic_spin_population": 1.49, "dipole_moment_D": 3.71, "highest_filled_level_eV": -6.66, "orbital_gap_eV": 4.56, "zero_point_energy_kJ_per_mol": 297.6, "entropy_at_298_K_J_per_mol_K": 387, "strongest_harmonic_infrared_bands_[cm⁻¹,km/mol]": [[660, 119], [824, 85], [875, 20], [1051, 22], [3050, 21]], "atoms_Å": "Ni 0.000 0.000 0.000; C 1.964 0.074 -0.830; C 1.046 -0.235 -1.868; C 0.811 0.557 -3.108; C 0.407 -1.452 -1.510; C 0.934 -1.893 -0.269; C 1.900 -0.947 0.152; H 2.589 0.954 -0.790; H -0.212 0.440 -3.467; H 1.482 0.226 -3.905; H 0.993 1.619 -2.942; H -0.369 -1.942 -2.079; H 0.629 -2.774 0.273; H 2.463 -0.979 1.072; F -1.260 0.968 0.732"}}, {"species": "MeCpH", "name": "1-methylcyclopentadiene", "formula": "C6H8", "smiles": "CC1=CC=CC1", "spin": "singlet"}], "notes_on_the_results": {"doubts": ["ωB97M-V's reaction energy is 27 kJ/mol below CCSD(T)'s 81 (both electronic), so the main value is unsure.", "The barrier by ωB97M(2) lies 38 kJ/mol outside the range of ωB97M-V, PBE0-D3(BJ) and r²SCAN-D4. Either side may be wrong, as where one determinant describes a species badly.", "The DFT code warned of Ni(MeCp)F in CCSD(T) (reference not lowest), so that method's value is less sure."]}, "run_times": ["search over shapes, conformers and spins, with the learned potential OrbMol-v2, 4 runs (2 to 27 atoms): 10 to 372 s each on 4 vCPUs (AMD EPYC).", "PBE0-D3(BJ) relaxations and vibrations, in the DFT code (27 atoms): 1,938 s on 16 vCPUs (AMD EPYC).", "single points in four functionals, with PBE0's charges and bond orders, in the DFT code, 3 runs (27 to 29 atoms): 287 to 615 s each on 16 vCPUs (AMD EPYC).", "PBE0-D3(BJ) relaxations and vibrations, in the DFT code, 2 runs (2 to 14 atoms): 4 to 38 s each on 4 vCPUs (AMD EPYC).", "single points in four functionals, with PBE0's charges and bond orders, in the DFT code, 2 runs (2 to 14 atoms): 9 to 54 s each on 4 vCPUs (AMD EPYC).", "PBE0-D3(BJ) relaxations and vibrations, in the DFT code (15 atoms): 934 s on 8 vCPUs (Intel Xeon).", "single points in four functionals, with PBE0's charges and bond orders, in the DFT code, 2 runs (15 atoms): 281 to 426 s each on 8 vCPUs (AMD EPYC).", "CCSD(T) in a triple-zeta basis, and MP2 in a quadruple-zeta one, in the DFT code (27 atoms): 208 s on one H200.", "CCSD(T) in a triple-zeta basis, and MP2 in a quadruple-zeta one, in the DFT code (2 atoms): 3 s on 4 vCPUs (AMD EPYC).", "CCSD(T) in a triple-zeta basis, and MP2 in a quadruple-zeta one, in the DFT code, in which at least one calculation stopped for want of memory, 2 runs (15 atoms): 252 to 505 s each on 16 vCPUs (AMD EPYC).", "CCSD(T) in a triple-zeta basis, and MP2 in a quadruple-zeta one, in the DFT code, 2 runs (15 atoms): 2,762 to 5,557 s each on 32 vCPUs (AMD EPYC, Intel Xeon).", "CCSD(T) in a triple-zeta basis, and MP2 in a quadruple-zeta one, in the DFT code (14 atoms): 27 s on 16 vCPUs (AMD EPYC).", "search for the saddle point, with the learned potential OrbMol-v2 (29 atoms): 1,363 s on 4 vCPUs (AMD EPYC).", "PBE0-D3(BJ) saddle search and vibrations, in the DFT code (29 atoms): 526 s on 16 vCPUs (AMD EPYC).", "CCSD(T), not tried on CPUs once it had given no value on a GPU: 2 s on 4 vCPUs (AMD EPYC)."]}